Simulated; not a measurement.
{"formula": "Y2ZrGa9", "space_group": "P4/mmm", "property": "Bader charges", "method": {"name": "r²SCAN, with Bader's analysis of the density", "program": "our DFT code", "known_error": "In our tests on over 100 crystals, our DFT code's and VASP's mean charges of an element differed by 0.01 e in the median, and by about 0.3 e at most, in perchlorates, where our DFT code's match a calculation with all the electrons."}, "notes": ["Sites are numbered by element in the order of the structure's list, and are given only where an element's atoms differ by 0.05 e or more.", "A Bader charge is not an oxidation state: in a salt it's usually smaller, and in an alloy it also counts how the atoms share the space.", "Our own script averages the atoms' charges, and gives any maximum of the density on a bond between two like atoms of a non-metal or metalloid to those atoms.", "Electrons between the atoms, as in an electride, count as an atom's unless the density has a maximum there."], "structure": {"cell": {"a": 4.194, "c": 12.553}, "sites": [["Y", "2g", 0, 0, 0.3279], ["Zr", "1a", 0, 0, 0], ["Ga", "1c", 0.5, 0.5, 0], ["Ga", "2e", 0, 0.5, 0.5], ["Ga", "2h", 0.5, 0.5, 0.332], ["Ga", "4i", 0, 0.5, 0.1598]], "relaxed_in": "r²SCAN", "starting_structure": "a calculated one from the Alexandria database"}, "values": {"mean_charges_e": {"Y": 1.47, "Zr": 1.29, "Ga": -0.47}, "charges_of_unlike_sites_e": {"Ga1": -0.42, "Ga2": -0.47, "Ga3": -0.49, "Ga4": -0.47}, "mean_basin_volumes_Å3": {"Y": 15.0, "Zr": 15.3, "Ga": 19.5}}, "ground_state": {"method": "r²SCAN", "program": "our DFT code", "energy_above_hull_meV_per_atom": 45, "magnetic_order": "none"}, "run_times": {"this_property": ["Our DFT code, r²SCAN single point with Bader charges (12 atoms, 392 k-points): 21 s on 4 vCPUs (AMD EPYC)."]}}